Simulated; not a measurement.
{"formula": "Ba2In5P5", "space_group": "Pnma", "property": "effective masses", "method": {"name": "r²SCAN+rVV10 without spin–orbit coupling or phonons, as the bare bands' conductivity masses, averaged over each edge's carriers at 300 K", "program": "The DFT code and BoltzTraP2 26.3.1", "known_error": "In our tests against HSE06 with spin–orbit coupling, r²SCAN's mean masses were 8% off for the electrons of 12 semiconductors and 13% off for the holes of nine, which were mostly too light."}, "notes": ["A carrier's mass is the harmonic mean over directions.", "The distance to the next band is the least at one k-point, among the states within 0.1 eV of the edge."], "caution": "The crystal's structure or ground state is in some doubt; see the notes after the results.", "structure": {"cell": {"a": 17.316, "b": 4.17, "c": 17.519}, "sites": [["Ba", "4c", 0.0196, 0.25, 0.1216], ["Ba", "4c", 0.0415, 0.25, 0.63], ["In", "4c", 0.1576, 0.25, 0.3102], ["In", "4c", 0.1717, 0.25, 0.9412], ["In", "4c", 0.2897, 0.25, 0.6258], ["In", "4c", 0.3134, 0.25, 0.2767], ["In", "4c", 0.3298, 0.25, 0.9725], ["P", "4c", 0.084, 0.25, 0.4412], ["P", "4c", 0.1046, 0.25, 0.8088], ["P", "4c", 0.3025, 0.25, 0.1249], ["P", "4c", 0.3849, 0.25, 0.5116], ["P", "4c", 0.3917, 0.25, 0.7353]], "relaxed_in": "r²SCAN+rVV10", "starting_structure": "a measured one from the Crystallography Open Database"}, "values": {"electron_mass_mₑ": 0.49, "electron_masses_by_direction_mₑ": {"along b": 0.27, "along c": 0.57, "along a": 1.5}, "electron_density_of_states_mass_mₑ": 0.6, "effective_density_of_conduction_states_at_300_K_per_cm3": 1.2e+19, "conduction_bottom_at": "Γ", "distance_to_the_next_conduction_band_eV": 0.0, "hole_mass_mₑ": 0.79, "hole_masses_by_direction_mₑ": {"along a": 0.43, "along b": 1.0, "along c": 1.9}, "hole_density_of_states_mass_mₑ": 0.97, "effective_density_of_valence_states_at_300_K_per_cm3": 2.4e+19, "valence_top_at": "Γ", "distance_to_the_next_valence_band_eV": 0.0}, "ground_state": {"method": "r²SCAN+rVV10", "program": "dft", "energy_above_hull_meV_per_atom": 0, "magnetic_order": "none"}, "notes_on_the_results": {"notes": ["The remaining notes are on the crystal's structure and ground state.", "At its size, the gap in r²SCAN+rVV10 is typically 20 to 40% too narrow, by our tests, and can be under half the real one."]}, "run_times": {"this_property": ["r²SCAN+rVV10 single point with band energies, 6 runs (48 atoms, 24 k-points): from 32 s (bands at 15 k-points) to 7.2 min (bands at 320 k-points) on 16 vCPUs (AMD EPYC), summing to 21 min.", "BoltzTraP2, band interpolation and Boltzmann transport (48 atoms, 12 bands, 396 irreducible k-points): 7 s on 4 vCPUs (AMD EPYC).", "Together these used 5.5 vCPU-hours."]}}